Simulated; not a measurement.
{"formula": "Ni2SnBi", "space_group": "Pmmn", "property": "relaxed structure and formation energy", "method": {"name": "r²SCAN", "program": "dft", "known_error": "On compounds other than oxides and halides in our tests, it missed measured formation enthalpies by 0.06 eV per atom and volumes by 1.6% on average. Its competing phases and elements may have used any of our builds. Put on one zero, their energies agreed within 0.13 meV per atom in nine of ten, but about one magnetic run in fifty ended in another state."}, "notes": ["A learned potential took the relaxation's first steps, and DFT finished it. No distortion of lower symmetry was looked for, except any that an order of spins or orbitals brings, so the crystal may be unstable against one.", "The values with spin–orbit coupling rest on a further run, with no atom moved. All the others leave it out. In our tests on four compounds of Pb, formation energies lay 0.12 eV per atom below measured enthalpies on average without the coupling, and 0.03 below with it.", "The hull is built from a list of measured and predicted phases of these elements, in the same method. Most of those were relaxed by a learned potential and then loosely by DFT, which in a few left the potential's cell as it was.", "In our tests the cohesive energies of 22 transition metals missed by 0.4 eV per atom on average, and a compound carries its elements' errors in proportion.", "Without spin–orbit coupling, which lowers free atoms of Tl, Pb, Bi and Po, the cohesive energy is too high.", "The states at the Fermi level are averaged over about 0.1 eV.", "The formation energy is relative to ferromagnetic fcc Ni, grey Sn and rhombohedral Bi.", "Our list of phases has no other structure of this formula, so none was compared.", "r²SCAN puts grey tin, the reference for Sn, about 0.1 eV per atom too far below white tin, the metal (against the real difference in Mehl et al., arXiv:2010.07168). So a metal's formation energy can be about 0.1 eV too high for each Sn atom, as our fit to measured intermetallics also finds, with a wide scatter. That changes its energy above the hull only where elemental Sn is a competing phase."], "structure": {"origin_choice": 2, "cell": {"a": 4.028, "b": 5.115, "c": 7}, "sites": [["Ni", "4e", 0.25, 0.5054, 0.2416], ["Sn", "2a", 0.25, 0.25, 0.9217], ["Bi", "2b", 0.25, 0.75, 0.5891]], "relaxed_in": "r²SCAN", "before_relaxation": {"source": "a guess, made by putting other elements into another crystal's structure, and relaxing or resizing it with learned potentials", "space_group": "Pmmn", "origin_choice": 2, "cell": {"a": 4.06, "b": 5.066, "c": 7.03}, "sites": [["Ni", "4e", 0.25, 0.5046, 0.2413], ["Sn", "2a", 0.25, 0.25, 0.9211], ["Bi", "2b", 0.25, 0.75, 0.5893]]}}, "values": {"formation_energy_eV_per_atom": -0.093, "energy_above_hull_meV_per_atom": 42, "cohesive_energy_eV_per_atom": 3.81, "band_gap_eV": 0.0, "states_at_fermi_level_per_eV_per_atom": 0.56, "unenhanced_sommerfeld_coefficient_mJ_per_K2_per_mol_of_atoms": 1.32, "density_g_per_cm3": 10.25, "volume_Å3_per_atom": 18.03, "magnetic_order": "none", "formation_energy_with_spin_orbit_eV_per_atom": -0.06, "band_gap_with_spin_orbit_eV": 0.0, "states_at_fermi_level_with_spin_orbit_per_eV_per_atom": 0.57, "dimensions_of_bonding": 3, "is_polar": false, "nearest_neighbours_Å": {"Ni–Ni": 2.5, "Ni–Sn": 2.59, "Ni–Bi": 2.68}, "neighbours": {"Ni": "2 Ni at 2.50 and 2.61 Å, 3 Sn (1 at 2.59 and 2 at 2.63 Å) and 3 Bi (2 at 2.68 and 1 at 2.74 Å)", "Sn": "6 Ni (2 at 2.59 and 4 at 2.63 Å)", "Bi": "6 Ni (4 at 2.68 and 2 at 2.74 Å)"}, "shortest_distances_of_other_pairs_Å": {"Sn–Sn": 3.44, "Sn–Bi": 3.46, "Bi–Bi": 3.49}, "lowest_mixture_of_other_formulas": [{"formula": "Ni3Sn2", "space_group": "Pnma", "share_of_atoms": 0.625, "formation_energy_eV_per_atom": -0.215, "structure_is_from": "the Materials Project"}, {"formula": "Bi", "share_of_atoms": 0.25}, {"formula": "Ni", "share_of_atoms": 0.125}], "energy_above_that_mixture_meV_per_atom": 42}, "notes_on_the_results": {"notes": ["The relaxed crystal is itself among the listed phases, one built by analogy with a form of Ni₂SnP.", "No lower state came from starting with parallel or opposed spins."]}, "run_times": {"relaxation_and_ground_state": ["The learned potential PET-OMat, first guess at the structure, which DFT may not use (8 atoms): 6 s on 4 vCPUs (Intel Xeon).", "r²SCAN single point, 9 runs (8 atoms): from 10 s (72 k-points, spin-polarised) to 23 s (630 k-points) on 4 vCPUs (AMD EPYC), summing to 2.6 min.", "r²SCAN single point, 2 runs (16 atoms, 112 k-points, spin-polarised, light settings): 8 to 10 s each on 16 vCPUs (AMD EPYC).", "r²SCAN relaxation, 2 runs (8 atoms): 9 s (280 k-points, 5 steps) and 13 s (630 k-points, 4 steps) on 16 vCPUs (AMD EPYC).", "r²SCAN single point with band energies (8 atoms, 320 k-points, bands at 266 k-points): 9 s on 16 vCPUs (AMD EPYC).", "r²SCAN single point with density of states (8 atoms, 140 k-points, 1,120-point k-mesh for the density of states): 20 s on 4 vCPUs (AMD EPYC).", "r²SCAN+SOC single point with density of states (8 atoms, 140 k-points, 1,120-point k-mesh for the density of states): 36 s on 16 vCPUs (AMD EPYC).", "Together these used 35 vCPU-minutes."]}}